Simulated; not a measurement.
{"formula": "C9H11NOS", "space_group": "P-1", "property": "band gap", "method": {"name": "HSE06, without phonons or spin–orbit coupling, but for the values that name the coupling", "program": "dft", "known_error": "In our tests on crystals of molecules or rare-gas atoms, HSE06's gap was 2 to 4.6 eV narrower than our G₀W₀'s and 3.8 narrower than one measured band gap, though 0.3 above one edge of absorption."}, "notes": ["HSE06's band edges were sought on its k-mesh, at points where the ground state's bands lie at or near their edges, and where its own levels pointed to a narrower gap. So a place that symmetry doesn't fix is usually taken from those bands, and is only rough.", "Coordinates of k are in the reciprocal axes of the conventional cell."], "structure": {"cell": {"a": 6.84, "b": 7.84, "c": 9.152, "alpha": 112.22, "beta": 102.69, "gamma": 99.05}, "sites": [["C", "2i", 0.0173, 0.0795, 0.2791], ["C", "2i", 0.0776, 0.3107, 0.6099], ["C", "2i", 0.1086, 0.7168, 0.5081], ["C", "2i", 0.1352, 0.8343, 0.6734], ["C", "2i", 0.1981, 0.1048, 0.3989], ["C", "2i", 0.2273, 0.2187, 0.5646], ["C", "2i", 0.2712, 0.6216, 0.4571], ["C", "2i", 0.2731, 0.5749, 0.8854], ["C", "2i", 0.3792, 0.2648, 0.0734], ["H", "2i", -0.0047, -0.0094, 0.1496], ["H", "2i", -0.0164, 0.4186, 0.8234], ["H", "2i", 0.2081, 0.4663, 0.3932], ["H", "2i", 0.2787, 0.8582, 0.7663], ["H", "2i", 0.3165, 0.0354, 0.3637], ["H", "2i", 0.2645, 0.3049, 0.1362], ["H", "2i", 0.3295, 0.6667, 0.3717], ["H", "2i", 0.3334, 0.2584, 0.9494], ["H", "2i", 0.365, 0.2363, 0.6596], ["H", "2i", 0.4027, 0.6543, 0.564], ["H", "2i", 0.3993, 0.1265, 0.0661], ["O", "2i", 0.4317, 0.5877, 0.8253], ["N", "2i", 0.1061, 0.4318, 0.7783], ["S", "2i", 0.2748, 0.7233, 0.0745]], "relaxed_in": "r²SCAN+rVV10", "starting_structure": "a measured one from the Crystallography Open Database"}, "values": {"band_gap_eV": 4.29, "gap_type": "indirect", "valence_top_at": "zone-boundary point k = (0, 0.5, 0)", "conduction_bottom_at": "near k = (−0.12, 0.07, 0.35)", "least_direct_gap_eV": 4.38, "least_direct_gap_at": "near k = (−0.09, 0.31, 0.1)", "band_gap_with_spin_orbit_eV": 4.29}, "ground_state": {"method": "r²SCAN+rVV10", "program": "dft", "energy_above_hull_meV_per_atom": 166, "band_gap_eV": 3.51, "magnetic_order": "none"}, "notes_on_the_results": {"notes": ["Spin–orbit coupling doesn't change the gap in r²SCAN on this structure, and so is taken not to change HSE06's.", "The remaining notes are on the crystal's structure and ground state.", "Its volume ends 7% smaller than in the measured structure from which it began. The calculation leaves out thermal and zero-point expansion."]}, "run_times": {"this_property": ["HSE06 single point with band energies (46 atoms, 12 k-points, bands at 9 k-points): 19 s on 16 vCPUs (AMD EPYC).", "r²SCAN single point, 2 runs (46 atoms): 7 s (36 k-points) and 12 s (96 k-points) on 16 vCPUs (AMD EPYC).", "r²SCAN single point with band energies, 3 runs (46 atoms, 36 k-points): from 9 s (bands at 30 k-points) to 17 s (bands at 67 k-points) on 16 vCPUs (AMD EPYC), summing to 43 s.", "r²SCAN+SOC single point with band energies (46 atoms, 36 k-points, with a search for the band edges over many further k-points): 15 s on 16 vCPUs (AMD EPYC).", "Together these used 26 vCPU-minutes.", "Of these, the runs added for a study of the band edges with spin–orbit coupling (methods run: r²SCAN, r²SCAN+SOC) used 21 vCPU-minutes.", "A calculation may also rest on runs that weren't added for it."]}}